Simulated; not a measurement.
{"formula": "MgHfCl6", "space_group": "P-31c", "property": "one free layer's structure and bands, and the energy to peel it off the crystal", "method": {"name": "r²SCAN+rVV10, with HSE06 for the gap that is marked so", "program": "dft", "known_error": "In our tests its exfoliation energies lay within the wide scatter of measurements for three crystals and 35% under the one measurement for a fourth, the gaps of 11 monolayers were on average a fifth narrower than tunnelling spectra give on a substrate (which itself narrows them), and the ionisation energies of three dichalcogenides were within 0.15 eV of the usual values on a substrate, so that with the narrow gaps their affinities came out 0.4 to 0.6 eV too large, while wide-gap BN's ionisation energy was 1.5 eV too small. Those tests were all without HSE06."}, "notes": ["The layer's other figures leave out spin–orbit coupling.", "The shortest contact between the crystal's layers is Cl–Cl.", "The layer was relaxed with about 14 Å of vacuum between its images, keeping its symmetry, and wasn't tested for distortions or unstable vibrations. Its cell is converged to about 0.3% by its stress, with any steps made between relaxations in fixed cells.", "The space group and the ground state are the bulk crystal's, as are the sizes of the errors in the later notes, though their warnings about the method hold for the layer too.", "The remaining notes are on the crystal's structure and ground state.", "The gap of a halide in r²SCAN+rVV10 is typically 25 to 35% too narrow, by our tests."], "caution": "Some of these results are doubtful; see the notes after them.", "values": {"exfoliation_energy_meV_per_Å2": 11.1, "exfoliation_energy_meV_per_atom": 48, "layer_band_gap_eV": 4.72, "layer_gap_is_direct": null, "layer_least_direct_gap_eV": 4.74, "layer_least_direct_gap_at": "M", "layer_band_gap_hse06_eV": 5.64, "layer_band_gap_with_spin_orbit_eV": 4.61, "layer_ionisation_energy_eV": 8.51, "layer_electron_affinity_eV": 3.79, "layer_magnetic_order": "none", "layer_thickness_between_outermost_nuclei_Å": 2.82, "layer_strain_when_freed_percent": 0.2, "layer_spacing_in_the_crystal_Å": 5.85, "shortest_contact_between_layers_Å": 3.67}, "structure": {"free_layer": {"layer_group_in_its_standard_setting": "p312", "cell": {"a": 6.315, "b": 6.315, "gamma": 120.0}, "columns": ["element", "x", "y", "height_Å"], "atoms": [["Mg", 0.3333, 0.6667, 0.0], ["Hf", 0.0, 0.0, 0.0], ["Cl", 0.0212, 0.6928, -1.41], ["Cl", 0.3072, 0.3284, -1.41], ["Cl", 0.6716, 0.9788, -1.41], ["Cl", 0.0212, 0.3284, 1.41], ["Cl", 0.3072, 0.9788, 1.41], ["Cl", 0.6716, 0.6928, 1.41]], "relaxed_in": "r²SCAN+rVV10"}, "bulk_crystal": {"cell": {"a": 6.299, "c": 11.703}, "sites": [["Mg", "2a", 0, 0, 0.25], ["Hf", "2c", "1/3", "2/3", 0.25], ["Cl", "12i", 0.0238, 0.3383, 0.1298]], "relaxed_in": "r²SCAN+rVV10", "starting_structure": "a calculated one, made by putting other elements into a structure from the Materials Project or the Crystallography Open Database and relaxing it with the learned potential PET-OMat"}}, "ground_state": {"method": "r²SCAN+rVV10", "program": "dft", "energy_above_hull_meV_per_atom": 0, "magnetic_order": "none"}, "notes_on_the_results": {"notes": ["The layer's gap comes out indirect, with its valence top at M and its conduction bottom at K, but by under 0.1 eV, too little for the method to settle.", "In HSE06, by the DFT code, at the same positions and without spin–orbit coupling, the layer's gap is 5.64 eV, direct or nearly so. The crystal's gap in HSE06 is 5.42 eV.", "In the DFT code's r²SCAN+rVV10, the layer's gap is 4.61 eV with spin–orbit coupling and 4.72 eV without."]}, "run_times": {"this_property": ["r²SCAN+rVV10 single point, 7 runs: from 13 s to 38 s (both of those: 16 atoms, 48 k-points) on 4 vCPUs (Intel Xeon), summing to 2.4 min.", "r²SCAN+rVV10 single point, 2 runs (16 atoms, 48 k-points): 4 to 17 s each on 16 vCPUs.", "r²SCAN+rVV10 relaxation in a fixed cell, 3 runs (8 atoms, 16 k-points, cell with vacuum, 4 steps): 17 to 25 s each on 4 vCPUs (Intel Xeon), summing to 66 s.", "r²SCAN+rVV10 single point with band energies, 4 runs (8 atoms, 16 k-points, cell with vacuum): from 20 s (bands at 18 k-points) to 42 s (bands at 24 k-points) on 4 vCPUs (Intel Xeon), summing to 2.1 min.", "HSE06 single point with band energies, 2 runs: 47 s (16 atoms, 18 k-points, bands at 3 k-points) and 61 s (8 atoms, 12 k-points, bands at 4 k-points, cell with vacuum) on 16 vCPUs (Intel Xeon).", "r²SCAN+rVV10+SOC single point with band energies, 2 runs (8 atoms, 12 k-points, cell with vacuum): 6 s (bands at 9 k-points) and 19 s (with a search for the band edges over many further k-points) on 16 vCPUs.", "Together these used 63 vCPU-minutes."]}}